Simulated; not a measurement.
{"formula": "Zr6Co16Ge7", "space_group": "Fm-3m", "property": "Raman spectrum", "method": {"name": "harmonic modes at Γ, from force constants by displacements in r²SCAN", "program": "The DFT code, with our own scripts for the modes and their symmetries", "known_error": "In our tests on 8 metals, half of 23 measured Raman lines were met within 2.1%, but three were 13 to 15% off."}, "notes": ["Only a few kinds of bond are examined in naming a mode's motion, so it may also stretch others.", "The lines' areas aren't calculated.", "Scattering by magnons is left out.", "The k-points can move a metal's low modes far: in our tests a denser mesh raised one by half in one metal, and made a large imaginary one real in another.", "The remaining notes are on the crystal's structure and ground state.", "r²SCAN puts the magnetic metals Cr, Fe and Co too low in energy beside many of their compounds, so one that has been made can seem unstable, most of all where that element is among its competing phases.", "r²SCAN can give a metal moments that are too large, or that the real one lacks, and can choose the wrong order."], "caution": "Some of these results are doubtful; see the notes after them.", "values": {"lines_allowed_by_symmetry": 11, "strongest_line_cm-1": null, "strongest_line_percent_of_area": null, "strongest_line_efficiency_1e-9_per_cm_per_sr": null, "total_efficiency_1e-9_per_cm_per_sr": null, "lines": [{"frequency_cm-1": 110, "symmetry": "Eg", "kinetic_energy_and_motion": "Zr 87%"}, {"frequency_cm-1": 160, "symmetry": "T2g", "kinetic_energy_and_motion": "Co 97%"}, {"frequency_cm-1": 172, "symmetry": "A1g", "kinetic_energy_and_motion": "Zr 99%"}, {"frequency_cm-1": 178, "symmetry": "T2g", "kinetic_energy_and_motion": "Zr 73%, Co 27%"}, {"frequency_cm-1": 194, "symmetry": "T2g", "kinetic_energy_and_motion": "Co 86%"}, {"frequency_cm-1": 207, "symmetry": "Eg", "kinetic_energy_and_motion": "Co 87%"}, {"frequency_cm-1": 213, "symmetry": "T2g", "kinetic_energy_and_motion": "Co 91%"}, {"frequency_cm-1": 265, "symmetry": "A1g", "kinetic_energy_and_motion": "Co 100%"}, {"frequency_cm-1": 282, "symmetry": "A1g", "kinetic_energy_and_motion": "Co 99%"}, {"frequency_cm-1": 283, "symmetry": "Eg", "kinetic_energy_and_motion": "Co 100%; stretches Co–Ge"}, {"frequency_cm-1": 290, "symmetry": "T2g", "kinetic_energy_and_motion": "Co 100%"}], "optical_modes_by_where_symmetry_allows_them": {"Raman": "3A1g + 3Eg + 5T2g", "infrared": "9T1u", "neither Raman nor infrared": "3A2u + 3Eu + 3T1g + 5T2u"}}, "structure": {"cell": {"a": 11.574}, "sites": [["Zr", "24e", 0.2907, 0, 0], ["Co", "32f", 0.1206, 0.1206, 0.1206], ["Co", "32f", 0.3258, 0.3258, 0.3258], ["Ge", "4a", 0, 0, 0], ["Ge", "24d", 0, 0.25, 0.25]], "relaxed_in": "r²SCAN", "starting_structure": "a calculated one from the Materials Project"}, "ground_state": {"method": "r²SCAN", "program": "dft", "energy_above_hull_meV_per_atom": 37, "magnetic_order": "antiferromagnetic"}, "notes_on_the_results": {"notes": ["In r²SCAN the crystal has no gap, so any laser would be in resonance.", "A separate calculation of its harmonic spectrum, by frozen waves, found no imaginary mode at its own wavevectors."]}, "run_times": {"this_property": ["r²SCAN finite-difference Γ-point phonons with their ground state (29 atoms, 6×6×6 k-mesh, spin-polarised): 59 min on 16 vCPUs (AMD EPYC)."]}}